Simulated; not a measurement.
{"material": "amorphous In₂₈Zn₂₈Ga₂₆Al₁₈ oxide", "nominal_atomic_percent": {"Al": 7.63, "Ga": 11.02, "In": 11.86, "O": 57.63, "Zn": 11.86}, "how_its_cells_were_made": "The learned potential PET-MAD-S 1.6 cooled 6 melts of about 100 atoms (starting temperature 3200 to 3500 K) at 71 to 78 K/ps, with its pressure corrected to DFT's, to 45% of their starting temperature, and then to 300 K in a few ps. VASP, in r²SCAN+rVV10 without spin, then relaxed each glass's atoms and volume at 0 K. Springs kept the hot anions from pairing. So fast a quench leaves more disorder than a real glass has, and the composition may really crystallise or unmix.", "cell": "Number 4 of 6. One cell's values scatter about the glass's.", "atoms_in_the_cell": {"Al": 7, "Ga": 11, "In": 12, "O": 57, "Zn": 12}, "structure": {"method": "A learned potential's quench, last relaxed in r²SCAN+rVV10 by our DFT code.", "cubic_cell_side_angstrom": 10.574, "positions_angstrom": {"Al": [[5.4, 8.68, 5.14], [7.18, 1.8, 6.16], [6.32, 7.16, 3.02], [4.57, 0.3, 6.93], [1.05, 5.03, 9.12], [2.14, 2.69, 7.33], [9.8, 2.44, 8.25]], "Ga": [[3.24, 6.49, 3.93], [4.86, 7.19, 8.06], [6.1, 4.67, 8.07], [6.92, 4.26, 4.41], [8.34, 9.95, 4.72], [9.69, 4.74, 2.99], [7.51, 2.02, 2.94], [2.11, 10.43, 7.98], [2.75, 9.16, 1.66], [0.59, 5.96, 5.81], [5.93, 7.12, 0.21]], "In": [[7.76, 7.02, 6.02], [9.96, 2.75, 0.65], [7.48, 10.13, 1.18], [2.45, 0.41, 4.78], [0.4, 8.09, 3.41], [1.95, 3.46, 3.72], [6.81, 2.04, 9.1], [8.91, 5.76, 8.82], [0.0, 10.3, 10.37], [7.34, 9.39, 8.25], [10.38, 8.79, 6.99], [2.08, 7.58, 9.87]], "O": [[10.31, 3.8, 9.35], [4.79, 7.52, 3.96], [8.68, 4.05, 1.6], [5.84, 8.3, 9.3], [3.53, 1.94, 3.74], [9.92, 6.54, 2.39], [9.62, 9.67, 3.45], [2.3, 5.47, 10.42], [1.89, 1.49, 8.84], [2.41, 4.12, 8.35], [8.89, 9.15, 0.06], [5.23, 5.79, 9.5], [0.3, 5.73, 7.57], [6.24, 3.41, 2.92], [6.26, 0.67, 7.18], [0.38, 2.47, 6.95], [10.03, 7.43, 5.35], [9.4, 1.32, 9.55], [0.9, 9.23, 8.77], [3.83, 8.13, 0.5], [0.75, 1.73, 4.21], [2.57, 3.76, 5.83], [3.58, 0.15, 0.92], [7.77, 6.5, 10.46], [0.24, 4.69, 4.56], [1.1, 8.78, 0.84], [5.99, 8.18, 6.74], [0.05, 6.4, 10.03], [3.62, 4.76, 3.51], [5.01, 5.67, 6.87], [3.92, 2.99, 0.77], [3.31, 1.48, 6.59], [5.79, 5.9, 1.74], [8.7, 9.99, 6.54], [2.09, 7.06, 2.62], [7.68, 5.28, 7.18], [1.95, 9.66, 3.27], [8.27, 2.4, 7.37], [6.59, 0.15, 9.86], [7.19, 6.04, 4.2], [2.26, 6.66, 5.46], [6.59, 8.27, 1.67], [3.89, 10.04, 8.3], [6.13, 3.17, 5.69], [7.68, 1.09, 4.63], [0.85, 1.24, 1.01], [4.41, 10.05, 5.37], [5.13, 3.12, 8.46], [8.61, 3.48, 4.16], [6.26, 0.78, 2.26], [8.69, 7.77, 7.86], [3.03, 7.22, 8.08], [0.69, 3.97, 2.06], [1.4, 10.0, 6.32], [7.43, 3.96, 9.56], [8.85, 1.27, 1.88], [7.05, 8.62, 4.41]], "Zn": [[9.31, 7.36, 0.69], [4.69, 4.29, 1.99], [3.88, 4.25, 9.76], [4.67, 9.79, 10.1], [2.58, 1.69, 0.1], [7.2, 4.79, 0.73], [4.28, 3.01, 5.3], [1.24, 5.75, 1.43], [10.08, 2.84, 5.3], [3.09, 5.45, 6.9], [4.5, 1.45, 2.12], [0.03, 0.68, 2.77]]}}, "density": {"method": "The volume that VASP's r²SCAN+rVV10 gave after the learned potential's quench.", "known_error": "It was 4% from the measured density (root mean square) in 45 oxide glasses and dense films.", "g_per_cm3": 5.66}, "thermal_conductivity": {"method": "Calculated by the harmonic theory of Allen and Feldman, in r²SCAN+rVV10 without spin, by our plane-wave PAW DFT code. That relaxed the cell's atoms again at its volume, to 0.003 eV/Å, and found its force constants by perturbation theory, at 500 eV and Γ. They were interpolated to 4×4×4 wavevectors, with the long-ranged forces of the Born charges. A mode's diffusivity sums its couplings to the others by the heat flux, and we gave that sum's delta function a Gaussian's standard deviation of 1.1 meV, which is four spacings of the lower half of the modes. The modes have Bose–Einstein statistics, and the structure is frozen at every temperature. Anharmonicity, the long free paths of sound waves, any electrons' heat and a film's interfaces are left out.", "known_error": "It usually reads low, and it failed its check on films. For about 55 bulk oxide glasses at room temperature, it gave a median 0.8 of the measured value, and 0.65 to 1.1 for eight in ten. About a quarter of those were measured as diffusivities, which we multiplied by our own heat capacities. For 19 oxide and nitride films the median was 0.8 too, but that range was 0.5 to 1.6, and it predicted the changes between one laboratory's films no better than assuming none. In–Zn and In–Ga–Zn oxides read 0.45 to 0.75, and no oxide of Hf or Zr could be checked. Other temperatures are nearly unchecked, and the cold values can be much lower still, as Si₃N₄'s was at 100 K.", "cautions": ["Some of these results are doubtful; see the notes after them."], "at_300_k_w_per_m_k": 0.859, "along_x_y_and_z_at_300_k_w_per_m_k": [0.874, 0.886, 0.817], "by_temperature_w_per_m_k": {"100 K": 0.463, "150 K": 0.62, "200 K": 0.729, "250 K": 0.806, "300 K": 0.859, "400 K": 0.924, "500 K": 0.959, "600 K": 0.98}, "notes_on_the_results": {"cautions": ["In this cell, some interpolated modes away from Γ are imaginary, and are left out."]}}, "dielectric_response": {"method": "Perturbation theory in r²SCAN+rVV10 by our DFT code, on a shifted 2×2×2 mesh, with the ions' part from the harmonic modes at Γ. One soft mode can dominate that part in a cell.", "known_error": "These weren't themselves checked against measurements. In 356 oxide cells both constants were a median 2% above those of a method in VASP, whose static constant erred by about 25% against measured oxides. That one was 1.6 to 1.8 times too high for five of nine films with much La or Zr, and only 0.4 to 0.6 of the four highest measured constants, those of Nb₂O₅, SrTa₂O₆, LaLuO₃ and a bismuth borate.", "electronic_dielectric_constant": 3.92, "static_dielectric_constant": 18.9, "mean_born_charges_e": {"Al": 2.83, "Ga": 2.91, "In": 3.21, "O": -2.04, "Zn": 2.16}}, "run_times": ["r²SCAN+rVV10 relaxation, perturbation theory with a field and Allen–Feldman sums in our DFT code (99 atoms): 561 s on 16 vCPUs (AMD EPYC)."]}